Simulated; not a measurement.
{"material": "amorphous SiO₂/largely crystalline HfO₂ with an oxide layer of 50% Be and 50% Ra", "family": "dipole layers between amorphous silica and largely crystalline hafnia", "design": {"dopant": "Ra", "codopant": "Be", "share": 50}, "added_cations_1e14_per_cm2": {"Be": 3.63, "Ra": 3.63}, "method": "Learned potentials made this structure. NEP89 quenched the two films, and PET-MAD relaxed them, and then, with every mass set to 25 u, melted the middle of the stack at 5000 K, held it at 3200 K for 4.5 ps, cooled it to 1400 K in 9 ps and then to 100 K, and relaxed it. r²SCAN at 500 eV (PAW, Γ point, dipole correction) then relaxed it for up to 12 steps, towards 0.12 eV/Å. Atoms tagged 0 stayed where the potentials put them, and those tagged 2 moved as one body. The undoped stacks' and crystalline oxides' values were calculated beforehand in the DFT code, with the same PAW files. A threshold shift is the vacuum step of a blank, which is the same stack with a layer of HfO₂, less this stack's.", "check_against_measurements": "This method missed its check: for six elements, differences between mean shifts were 0.32 V off, where 0.25 was allowed and predicting no change gives 0.44. That supports a large change's direction, and not its size. The other quantities are unchecked. No measured shift was compared for Be. No measured shift was compared for Ra.", "limits": "There is no silicon channel, gate metal or fixed charge, and the layer was put at the interface by hand. The potentials have no explicit long-range electrostatics. PET-MAD's energies favour large dipoles more than r²SCAN's do, so it probably exaggerates differences between layers. The slab's free faces can set its gap. The melt's height is fixed by an assumed volume for each oxide, which the added thickness mostly repeats.", "note": "This is one small glass. Its step scatters from glass to glass by 0.6 to 1.2 V, depending on the layer, so only the mean of many is a prediction. A state's shares are as the DFT code divides it among the atoms, and another division would give other shares.", "zero_of_the_shifts": "The blank only adds HfO₂ to HfO₂, which should shift nothing, yet its vacuum step lies 0.26 ± 0.05 V from that of the stack with no layer, for an unknown cause. So the zero of these shifts is unsure by about that much, and those from the blank were mostly more negative than the measured ones.", "threshold_shift_of_all_cells_V": {"mean": -0.628, "standard_error": 0.077, "cells": 128, "mean_from_the_stack_with_no_layer": -0.363}, "r2SCAN": {"vacuum_step_hafnia_less_silica_eV": -0.372, "slab_gap_eV": 4.271, "highest_filled_state_shares": {"O": 0.94, "Si": 0.02, "Hf": 0.02, "Be": 0.01, "Ra": 0.01}, "lowest_empty_state_shares": {"O": 0.72, "Si": 0.21, "Hf": 0.02, "Be": 0.01, "Ra": 0.04}, "threshold_shift_V": -0.923, "largest_force_left_eV_per_angstrom": 0.059, "dopants": {"Be": {"effective_coordination_number": 3.21, "oxygen_bond_angstrom": 1.568, "share_of_its_oxygens_on_Si": 0.33, "share_of_its_oxygens_on_Hf": 0.67}, "Ra": {"effective_coordination_number": 6.26, "oxygen_bond_angstrom": 2.815, "share_of_its_oxygens_on_Si": 0.56, "share_of_its_oxygens_on_Hf": 0.6}}, "Si_O_Si_bridges": 43, "oxygens_on_one_Si": 10, "O_O_bonds": 0}, "structure_from_the_learned_potentials": {"cell_angstrom": [10.5, 10.5, 29.0], "elements": "O O Si O O O O Si O O O Si O O O Si O Si Si O O O O O O O Si O Si Si O O O Si O O Si O Si O Si O O O O Si O O Si O Si O O O O Si O O Si O O Si Si O O Si Si O Si Si O O O O Hf O O O O O O O O O Hf Hf O Hf Hf O O Hf O Hf O O O Hf O Hf Hf O O O O O O Hf Hf O O O Hf Hf O O Hf O Hf O O Hf O O O Hf O O O O Hf Hf O Hf O O O Hf O O O O Hf Hf Be Be O Be O Ra Ra O O O O Ra O Be Ra O", "tags": "1000100110000110010010110010011010101111100110011111001110000100111100112212111222122212111221121121212122212211121212112222122111122211211121211111111111111111", "positions_angstrom": [[6.385, 9.027, 9.99], [10.329, 9.98, 5.542], [3.38, 1.358, 6.245], [6.757, 5.049, 8.439], [0.935, 9.87, 9.958], [6.169, 8.656, 5.742], [4.841, 9.188, 7.924], [3.301, 9.714, 11.831], [6.721, 4.349, 12.914], [3.032, 5.545, 5.317], [8.821, 7.913, 5.618], [7.364, 7.682, 6.285], [7.902, 3.769, 6.47], [6.885, 7.072, 12.624], [4.902, 2.529, 12.379], [0.332, 0.782, 6.36], [10.494, 8.426, 7.65], [4.143, 2.054, 9.23], [10.331, 9.633, 8.74], [9.469, 2.91, 8.466], [9.864, 4.076, 11.137], [4.723, 3.605, 9.066], [5.617, 5.511, 10.826], [5.267, 0.898, 9.583], [10.488, 4.592, 6.762], [1.016, 7.548, 5.351], [10.377, 3.33, 9.792], [3.54, 8.05, 5.979], [9.413, 3.357, 6.906], [5.915, 5.731, 12.438], [0.118, 3.894, 13.76], [0.295, 0.471, 7.964], [2.833, 1.79, 10.138], [10.304, 8.426, 6.02], [4.661, 5.941, 13.362], [1.853, 0.997, 5.925], [1.537, 0.837, 10.506], [0.526, 0.221, 16.875], [5.427, 1.123, 13.1], [8.944, 5.742, 12.738], [1.406, 0.215, 15.475], [9.912, 2.078, 6.038], [6.963, 6.157, 5.982], [6.854, 3.266, 10.525], [0.942, 4.437, 9.22], [3.625, 4.202, 6.083], [1.872, 6.428, 7.482], [0.638, 9.671, 14.437], [7.739, 8.376, 9.385], [3.765, 9.357, 10.316], [5.994, 4.398, 9.697], [2.904, 10.166, 15.746], [3.558, 1.579, 7.852], [3.666, 2.724, 5.394], [7.016, 1.538, 12.668], [5.063, 9.771, 9.416], [2.782, 8.446, 12.664], [4.324, 0.111, 5.778], [2.386, 6.914, 5.999], [5.187, 4.408, 6.451], [7.48, 7.823, 7.885], [8.452, 7.146, 12.084], [4.714, 9.126, 6.323], [2.556, 3.998, 7.307], [8.306, 7.276, 10.456], [10.319, 4.88, 12.505], [6.502, 2.99, 12.072], [4.697, 10.333, 12.464], [6.7, 4.818, 6.828], [1.29, 4.928, 7.718], [0.96, 6.035, 12.439], [8.843, 9.57, 9.329], [6.411, 5.723, 23.619], [1.161, 8.477, 21.858], [3.179, 3.273, 17.967], [1.153, 5.749, 21.667], [6.568, 2.458, 16.399], [3.893, 2.585, 16.263], [4.817, 4.695, 17.946], [4.665, 8.478, 21.846], [4.664, 0.503, 21.661], [6.411, 0.472, 23.614], [9.771, 4.771, 19.939], [2.909, 5.724, 23.612], [9.914, 9.596, 22.156], [8.159, 1.76, 23.251], [2.66, 1.343, 18.736], [8.16, 7.008, 23.248], [1.077, 0.068, 18.822], [10.179, 1.545, 19.014], [6.072, 7.168, 19.323], [4.661, 1.761, 23.245], [4.66, 3.227, 21.856], [4.486, 0.431, 19.474], [2.546, 4.958, 16.723], [9.911, 8.161, 23.683], [9.445, 8.238, 12.732], [8.423, 0.519, 19.573], [6.409, 8.164, 23.67], [4.641, 5.818, 19.577], [4.661, 7.013, 23.24], [4.985, 2.265, 18.919], [6.409, 2.914, 23.68], [6.438, 10.054, 19.934], [1.157, 3.224, 21.855], [9.908, 5.719, 23.619], [8.167, 8.473, 21.858], [2.046, 6.848, 16.792], [9.906, 4.343, 22.148], [9.908, 2.912, 23.676], [6.955, 8.316, 16.129], [8.063, 4.796, 17.884], [7.976, 6.003, 19.545], [2.907, 4.345, 22.148], [7.948, 10.278, 17.808], [2.914, 8.163, 23.669], [6.683, 8.727, 18.04], [9.914, 0.471, 23.627], [9.702, 3.302, 18.197], [3.034, 4.412, 19.977], [2.908, 2.913, 23.675], [2.914, 9.596, 22.144], [8.166, 0.498, 21.67], [4.662, 5.748, 21.663], [2.872, 6.869, 19.318], [1.159, 1.76, 23.247], [2.915, 0.472, 23.612], [1.153, 3.699, 18.451], [8.369, 7.554, 18.438], [2.902, 9.622, 20.048], [6.432, 3.411, 18.103], [6.411, 4.345, 22.15], [8.157, 3.22, 21.856], [1.158, 7.01, 23.247], [7.919, 2.416, 19.019], [4.744, 9.739, 17.876], [8.158, 5.748, 21.666], [1.225, 5.419, 19.524], [3.79, 7.728, 16.534], [9.982, 9.745, 19.983], [1.156, 0.501, 21.666], [0.47, 6.435, 18.021], [6.417, 9.596, 22.145], [0.912, 7.975, 13.352], [2.692, 8.369, 19.189], [5.221, 1.958, 15.855], [2.021, 8.85, 17.905], [0.176, 2.899, 14.982], [5.387, 0.95, 14.666], [8.451, 0.618, 15.457], [8.884, 6.533, 15.963], [1.068, 6.998, 15.06], [6.413, 4.65, 20.023], [0.345, 1.904, 10.423], [2.103, 0.306, 11.946], [5.004, 8.355, 14.477], [1.194, 1.737, 14.87], [3.405, 9.268, 16.962], [3.0, 4.077, 14.212], [9.76, 3.047, 16.234]]}, "structure_after_r2SCAN": {"cell_angstrom": [10.5, 10.5, 29.0], "elements": "O O Si O O O O Si O O O Si O O O Si O Si Si O O O O O O O Si O Si Si O O O Si O O Si O Si O Si O O O O Si O O Si O Si O O O O Si O O Si O O Si Si O O Si Si O Si Si O O O O Hf O O O O O O O O O Hf Hf O Hf Hf O O Hf O Hf O O O Hf O Hf Hf O O O O O O Hf Hf O O O Hf Hf O O Hf O Hf O O Hf O O O Hf O O O O Hf Hf O Hf O O O Hf O O O O Hf Hf Be Be O Be O Ra Ra O O O O Ra O Be Ra O", "tags": "1000100110000110010010110010011010101111100110011111001110000100111100112212111222122212111221121121212122212211121212112222122111122211211121211111111111111111", "positions_angstrom": [[6.36, 9.049, 9.983], [10.329, 9.98, 5.542], [3.38, 1.358, 6.245], [6.757, 5.049, 8.439], [0.912, 9.902, 9.965], [6.169, 8.656, 5.742], [4.841, 9.188, 7.924], [3.213, 9.667, 11.78], [6.484, 4.324, 12.907], [3.032, 5.545, 5.317], [8.821, 7.913, 5.618], [7.364, 7.682, 6.285], [7.902, 3.769, 6.47], [6.699, 7.047, 12.6], [4.759, 2.451, 12.311], [0.332, 0.782, 6.36], [10.494, 8.426, 7.65], [4.116, 2.072, 9.238], [10.331, 9.633, 8.74], [9.469, 2.91, 8.466], [9.746, 4.111, 11.078], [4.723, 3.605, 9.066], [5.542, 5.529, 10.766], [5.21, 0.892, 9.6], [10.488, 4.592, 6.762], [1.016, 7.548, 5.351], [10.343, 3.352, 9.795], [3.54, 8.05, 5.979], [9.413, 3.357, 6.906], [5.718, 5.721, 12.398], [-0.057, 3.866, 13.708], [0.295, 0.471, 7.964], [2.763, 1.868, 10.094], [10.304, 8.426, 6.02], [4.412, 5.922, 13.231], [1.853, 0.997, 5.925], [1.505, 0.881, 10.507], [0.299, 0.122, 16.783], [5.302, 1.055, 13.04], [8.736, 5.674, 12.722], [1.21, 0.179, 15.406], [9.912, 2.078, 6.038], [6.963, 6.157, 5.982], [6.802, 3.262, 10.544], [0.93, 4.439, 9.215], [3.625, 4.202, 6.083], [1.872, 6.428, 7.482], [0.444, 9.703, 14.308], [7.708, 8.372, 9.398], [3.684, 9.328, 10.254], [5.983, 4.404, 9.698], [2.694, 10.098, 15.677], [3.558, 1.579, 7.852], [3.666, 2.724, 5.394], [6.893, 1.511, 12.656], [5.018, 9.765, 9.428], [2.598, 8.434, 12.583], [4.324, 0.111, 5.778], [2.386, 6.914, 5.999], [5.187, 4.408, 6.451], [7.48, 7.823, 7.885], [8.27, 7.098, 12.099], [4.714, 9.126, 6.323], [2.556, 3.998, 7.307], [8.213, 7.244, 10.459], [10.144, 4.877, 12.486], [6.36, 2.959, 12.069], [4.654, 10.235, 12.372], [6.7, 4.818, 6.828], [1.29, 4.928, 7.718], [0.754, 6.047, 12.39], [8.843, 9.54, 9.327], [6.195, 5.638, 23.542], [0.945, 8.392, 21.781], [2.968, 3.166, 17.85], [0.937, 5.664, 21.59], [6.377, 2.352, 16.342], [3.708, 2.468, 16.173], [4.613, 4.584, 17.862], [4.449, 8.394, 21.77], [4.448, 0.418, 21.585], [6.196, 0.388, 23.537], [9.562, 4.669, 19.872], [2.693, 5.639, 23.536], [9.698, 9.512, 22.079], [7.944, 1.675, 23.174], [2.442, 1.232, 18.645], [7.944, 6.924, 23.172], [0.861, -0.029, 18.729], [9.957, 1.442, 18.895], [5.851, 7.042, 19.198], [4.445, 1.676, 23.168], [4.444, 3.142, 21.779], [4.279, 0.313, 19.38], [2.338, 4.845, 16.623], [9.695, 8.076, 23.606], [9.239, 8.188, 12.768], [8.208, 0.438, 19.494], [6.193, 8.079, 23.593], [4.424, 5.708, 19.488], [4.445, 6.928, 23.163], [4.764, 2.152, 18.841], [6.193, 2.829, 23.603], [6.221, 9.95, 19.878], [0.941, 3.139, 21.778], [9.692, 5.634, 23.542], [7.951, 8.388, 21.781], [1.851, 6.738, 16.722], [9.69, 4.258, 22.072], [9.692, 2.827, 23.599], [6.832, 8.223, 16.068], [7.832, 4.691, 17.83], [7.745, 5.903, 19.465], [2.692, 4.26, 22.072], [7.725, 10.211, 17.747], [2.698, 8.078, 23.593], [6.519, 8.624, 17.942], [9.698, 0.386, 23.551], [9.479, 3.217, 18.128], [2.824, 4.315, 19.9], [2.693, 2.828, 23.599], [2.698, 9.511, 22.068], [7.951, 0.413, 21.594], [4.446, 5.664, 21.586], [2.651, 6.769, 19.218], [0.943, 1.675, 23.171], [2.7, 0.387, 23.535], [0.938, 3.594, 18.368], [8.177, 7.463, 18.413], [2.694, 9.511, 19.971], [6.217, 3.293, 18.04], [6.195, 4.26, 22.073], [7.942, 3.135, 21.779], [0.942, 6.926, 23.17], [7.708, 2.332, 18.984], [4.539, 9.636, 17.782], [7.942, 5.663, 21.59], [1.009, 5.307, 19.44], [3.568, 7.635, 16.461], [9.774, 9.667, 19.917], [0.941, 0.417, 21.59], [0.264, 6.309, 17.936], [6.202, 9.511, 22.068], [0.735, 7.97, 13.319], [2.474, 8.272, 19.094], [5.04, 1.847, 15.791], [1.798, 8.757, 17.821], [-0.021, 2.868, 14.942], [5.218, 0.853, 14.595], [8.285, 0.486, 15.368], [8.711, 6.328, 15.884], [0.858, 7.0, 15.012], [6.177, 4.547, 19.963], [0.303, 1.937, 10.452], [2.118, 0.364, 11.919], [4.838, 8.324, 14.446], [1.011, 1.719, 14.847], [3.185, 9.164, 16.877], [2.791, 3.964, 14.085], [9.545, 3.031, 16.163]]}, "run_times": ["melt and quench of 2 cells with the learned potential PET-MAD, 64 runs (160 atoms): 2,158 to 6,108 s each on 4 vCPUs (AMD EPYC, Intel Xeon).", "r²SCAN relaxation, 128 runs (160 atoms): 242 to 1,417 s each on 16 vCPUs (AMD EPYC, Intel Xeon).", "HSE06 single point, 4 runs (160 atoms): 644 to 973 s each on 16 vCPUs (AMD EPYC, Intel Xeon)."]}